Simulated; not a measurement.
{"formula": "Rb2VCl6", "space_group": "Immm", "property": "refractive index and optical absorption", "method": {"name": "r²SCAN+U+rVV10 by independent particles, moved to HSE06's gap, without excitons, local fields, phonons or spin–orbit coupling", "program": "dft", "known_error": "We have no test on magnets, and in our tests on 54 other crystals with direct gaps over 1.2 eV, it missed the refractive index measured below the gap by 3% on average."}, "notes": ["HSE06 can hold up moments and open a false gap in a compound that is really a metal, as many with one d electron or a mixed valence are.", "The onsets share the error of HSE06's gap. In our tests on 44 magnetic insulators of 3d metals, HSE06 missed the measured gap, mostly an edge of absorption, by 0.7 eV on average, and was usually too wide.", "Coordinates of k are in the reciprocal axes of the conventional cell.", "The remaining notes are on the crystal's structure and ground state.", "In our tests on five chlorides and bromides, the gap in r²SCAN with a U was up to 1.5 eV too narrow.", "r²SCAN+U+rVV10 can choose the wrong magnetic order, or give one to a crystal that really has none.", "A U can give moments to a compound with one d electron that really has none, as it does the metal SrVO₃, and VO₂, whose ions really pair.", "With a U, an order of the d orbitals can distort a crystal far more than it really does."], "caution": "Some of these results are doubtful; see the notes after them.", "values": {"refractive_index_at_long_wavelengths": 1.9, "electronic_permittivity": 3.6, "refractive_index_at_589_nm": 2.0, "refractive_index_at_589_nm_by_polarisation": {"along a": 2.04, "along b": 2.0, "along c": 1.96}, "birefringence_at_long_wavelengths": 0.054, "birefringence_at_589_nm": 0.075, "abbe_number": null, "onset_of_direct_absorption_at_1_per_μm_eV": 2.7, "onset_above_band_gap_eV": 0.38, "onset_of_direct_absorption_at_10_per_μm_eV": 3.22, "direct_absorption_at_589_nm_per_μm": 0, "efficiency_of_an_ideal_solar_cell_0.5_μm_thick_by_direct_absorption_percent": 6.3}, "structure": {"cell": {"a": 6.854, "b": 6.891, "c": 9.959}, "sites": [["Rb", "4i", 0, 0, 0.2503], ["V", "2b", 0, 0.5, 0.5], ["Cl", "4j", 0.5, 0, 0.2346], ["Cl", "8n", 0.2629, 0.238, 0]], "relaxed_in": "r²SCAN+U+rVV10 (U = 1 eV on V)", "starting_structure": "a guess, made by putting other elements into another crystal's structure, and relaxing or resizing it with learned potentials"}, "ground_state": {"method": "r²SCAN+U+rVV10", "program": "dft", "energy_above_hull_meV_per_atom": 0, "magnetic_order": "ferromagnetic", "kind_of_order_is_decided_in_this_method": false}, "notes_on_the_results": {"notes": ["Every transition is moved up by 1.40 eV, which makes the least direct gap 2.33 eV, as in HSE06. That is also its band gap, to within 0.02 eV.", "The transition across r²SCAN+U+rVV10's least direct gap, at the zone-boundary point k = (0, 0, 1), is forbidden or nearly so: its Kane energy 2|p|²/m is under 0.01 eV. The first transition at that point whose mean Kane energy is 1 eV or more lies 1.81 eV higher.", "Direct absorption that is under 1 per μm, but can still matter in a thick piece, begins at the least direct gap of 2.33 eV.", "The polarisations' onsets lie close together: their spread, from where one reaches 1 per μm to where all do, is 0.04 eV.", "Up to 9 eV, the mean ε₂, smoothed by 0.1 eV, has 6 peaks, of which the lowest in energy and the most prominent are 0.56 at 2.8 eV, 2.7 at 4.2 eV, 3.4 at 5.9 eV and 2.6 at 7.5 eV.", "The mean index rises by 0.1320 from 656 to 486 nm, for an Abbe number of 7.6, which doesn't count, since the crystal absorbs at or near those wavelengths.", "Sunlight (AM1.5G) offers 8.6 mA/cm² above the band gap of 2.32 eV, of which a film 500 nm thick on a mirror, with no reflection at its front, absorbs 3.5. With only the radiative loss of a perfect absorber with that gap, a film's efficiency would be 6.3%. That is as uncertain as the absorption near the edge.", "The shift exceeds the gap that it corrects, so the strength of the absorption near the edge is uncertain. Where that absorption is strong, the index is uncertain too, even at long wavelengths. In a magnet one shift for all transitions is crude, and those within an ion's own shell, which colour many such crystals, are missing.", "The remaining notes are on the crystal's structure and ground state.", "The crystal's structure is within 0.1 Å of space group I4/mmm.", "The crystal's relaxation began in space group I4/mmm with 9 atoms in the primitive cell, and didn't keep that symmetry.", "The magnetic order is undecided, since the lowest states are too close to rank with confidence.", "The gap depends on the order: in r²SCAN+U+rVV10 and on the same k-points, another state, with opposed spins and no net moment, has a gap that is 0.26 eV wider."]}, "run_times": {"this_property": ["HSE06 single point with band energies (9 atoms, 3×3×3 k-mesh, bands at 6 k-points, spin-polarised): 43 s on 16 vCPUs (Intel Xeon).", "r²SCAN+U+rVV10 single point with independent-particle optics (9 atoms, 192 k-points, 96-point k-mesh for the optics, 85 bands, k·p interpolation between the k-points, spin-polarised): 47 s on 16 vCPUs (Intel Xeon).", "r²SCAN+U+rVV10 single point with independent-particle optics (9 atoms, 192 k-points, 1 k-point for the optics, 20 empty bands, spin-polarised): 45 s on 16 vCPUs (Intel Xeon).", "Together these used 36 vCPU-minutes."]}}